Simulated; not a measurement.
{"formula": "Li2MnVSe4", "space_group": "P2/m", "property": "relaxed structure and formation energy", "method": {"name": "r²SCAN", "program": "dft", "known_error": "On magnetic metals in our tests, it missed measured formation enthalpies by 0.08 eV per atom and volumes by 2% on average. Its competing phases and elements may have used any of our builds. Put on one zero, their energies agreed within 0.13 meV per atom in nine of ten, but about one magnetic run in fifty ended in another state."}, "notes": ["A learned potential took the relaxation's first steps, and DFT finished it. No distortion of lower symmetry was looked for, except any that an order of spins or orbitals brings, so the crystal may be unstable against one.", "The hull is built from a list of measured and predicted phases of these elements, in the same method. Most of those were relaxed by a learned potential and then loosely by DFT, which in a few left the potential's cell as it was.", "In our tests the cohesive energies of 22 transition metals missed by 0.4 eV per atom on average, and a compound carries its elements' errors in proportion.", "The states at the Fermi level are averaged over about 0.1 eV.", "A label such as Li1 counts that element's sites, in the structure's order.", "Our list of phases has no other structure of this formula, so none was compared.", "Without a U, r²SCAN can turn an insulating sulfide or selenide with moments into a metal, as r²SCAN did GaV₄S₈ in our tests, though most such metals had no gap in HSE06 either.", "r²SCAN can give a metal moments that are too large, or that the real one lacks, and can choose the wrong order."], "structure": {"cell": {"a": 6.503, "b": 3.674, "c": 6.67, "beta": 109.09}, "sites": [["Li", "1a", 0, 0, 0], ["Li", "1e", 0.5, 0.5, 0], ["Mn", "1f", 0, 0.5, 0.5], ["V", "1g", 0.5, 0, 0.5], ["Se", "2m", 0.2441, 0, 0.7292], ["Se", "2n", 0.26, 0.5, 0.2688]], "relaxed_in": "r²SCAN", "before_relaxation": {"source": "a calculated one from the Alexandria database", "space_group": "P2/m", "cell": {"a": 6.502, "b": 3.711, "c": 6.632, "beta": 109.07}, "sites": [["Li", "1a", 0, 0, 0], ["Li", "1e", 0.5, 0.5, 0], ["Mn", "1f", 0, 0.5, 0.5], ["V", "1g", 0.5, 0, 0.5], ["Se", "2m", 0.2438, 0, 0.7282], ["Se", "2n", 0.2603, 0.5, 0.2704]]}}, "values": {"formation_energy_eV_per_atom": -1.087, "energy_above_hull_meV_per_atom": 12, "cohesive_energy_eV_per_atom": 3.73, "band_gap_eV": 0.0, "states_at_fermi_level_per_eV_per_atom": 0.33, "unenhanced_sommerfeld_coefficient_mJ_per_K2_per_mol_of_atoms": 0.78, "density_g_per_cm3": 4.8, "volume_Å3_per_atom": 18.83, "magnetic_order": "ferromagnetic", "kind_of_order_is_decided_in_this_method": true, "net_moment_μB_per_formula_unit": 6.0, "dimensions_of_bonding": 3, "is_polar": false, "nearest_neighbours_Å": {"V–Se": 2.57, "Mn–Se": 2.58, "Li–Se": 2.73}, "neighbours": {"Li1": "6 Se (4 at 2.73 and 2 at 2.77 Å) [LiSe₆ octahedron, angles 84 to 96°]", "Li2": "6 Se at 2.73 Å [LiSe₆ octahedron, angles 85 to 95°]", "Mn": "6 Se (4 at 2.58 and 2 at 2.63 Å) [MnSe₆ octahedron]", "V": "6 Se (4 at 2.57 and 2 at 2.60 Å) [VSe₆ octahedron]", "Se1": "2 Mn at 2.58 Å, 1 V at 2.60 Å and 3 Li (2 at 2.73 and 1 at 2.77 Å)", "Se2": "2 V at 2.57 Å, 1 Mn at 2.63 Å and 3 Li at 2.73 Å"}, "shortest_distances_of_other_pairs_Å": {"Li–Li": 3.67, "Mn–Mn": 3.67, "V–V": 3.67, "Mn–V": 3.73, "Li–Mn": 3.81, "Li–V": 3.81}, "lowest_mixture_of_other_formulas": [{"formula": "LiV2Se4", "space_group": "C2/m", "share_of_atoms": 0.438, "formation_energy_eV_per_atom": -1.046, "structure_is_by_analogy": true}, {"formula": "Li2Se", "space_group": "Fm-3m", "share_of_atoms": 0.281, "formation_energy_eV_per_atom": -1.429, "structure_is_from": "the Materials Project"}, {"formula": "MnSe", "space_group": "F-43m", "share_of_atoms": 0.188, "formation_energy_eV_per_atom": -0.94, "structure_is_from": "the Materials Project"}, {"formula": "MnSe2", "space_group": "P-3m1", "share_of_atoms": 0.094, "formation_energy_eV_per_atom": -0.675, "structure_is_by_analogy": true}], "energy_above_that_mixture_meV_per_atom": 12}, "notes_on_the_results": {"notes": ["Through its 6 Se, Li1 shares edges with 6 Li, 4 Mn and 2 V, and corners with 6 V. Through its 6 Se, Li2 shares edges with 6 Li, 2 Mn and 4 V, and corners with 6 Mn. Through its 6 Se, Mn shares edges with 6 Li, 2 Mn and 4 V, and corners with 6 Li. Through its 6 Se, V shares edges with 6 Li, 4 Mn and 2 V, and corners with 6 Li.", "The formation energy is relative to bcc Li, antiferromagnetic δ-Mn (lower in r²SCAN than its usual form), bcc V and trigonal Se.", "The MnSe in the mixture lies 40 meV per atom below its usual form, which is in space group Fm-3m (COD 1541251).", "The MnSe₂ in the mixture lies 46 meV per atom below a measured form, which is in space group Pa-3 (COD 1010097)."]}, "run_times": {"relaxation_and_ground_state": ["The learned potential PET-OMat, first guess at the structure, which DFT may not use (8 atoms): 11 s on 4 vCPUs (AMD EPYC).", "r²SCAN single point, 7 runs (8 atoms, spin-polarised): from 18 s (60 k-points) to 37 s (240 k-points, light settings) on 4 vCPUs (Intel Xeon), summing to 3.4 min.", "r²SCAN single point, 16 runs (spin-polarised): from 16 s (16 atoms, 120 k-points, light settings) to 80 s (32 atoms, 72 k-points, light settings) on 16 vCPUs (Intel Xeon), summing to 9.9 min.", "r²SCAN relaxation, 5 runs (spin-polarised): from 23 s (8 atoms, 250 k-points, 6 steps) to 1.9 min (32 atoms, 154 k-points, 5 steps) on 16 vCPUs (Intel Xeon), summing to 4.6 min.", "r²SCAN single point with band energies, 2 runs (8 atoms, 616 k-points, spin-polarised): 30 s (bands at 5 k-points) and 40 s (bands at 394 k-points) on 16 vCPUs (Intel Xeon).", "Together these used 4.4 vCPU-hours."]}}